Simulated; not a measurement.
{"formula": "Cs4YF7", "space_group": "C2/m", "property": "Bader charges", "method": {"name": "r²SCAN, with Bader's analysis of the density", "program": "our DFT code", "known_error": "In our tests on over 100 crystals, our DFT code's and VASP's mean charges of an element differed by 0.01 e in the median, and by about 0.3 e at most, in perchlorates, where our DFT code's match a calculation with all the electrons."}, "notes": ["A Bader charge is not an oxidation state: in a salt it's usually smaller, and in an alloy it also counts how the atoms share the space.", "Our own script averages the atoms' charges, and gives any maximum of the density on a bond between two like atoms of a non-metal or metalloid to those atoms.", "The remaining notes are on the crystal's structure and ground state.", "The gap of a halide in r²SCAN is typically 25 to 35% too narrow, by our tests."], "values": {"mean_charges_e": {"Cs": 0.9, "Y": 2.37, "F": -0.86}, "mean_basin_volumes_Å3": {"Cs": 36.2, "Y": 12.3, "F": 18.3}}, "structure": {"cell": {"a": 14.769, "b": 4.473, "c": 11.252, "beta": 124.01}, "sites": [["Cs", "4i", 0.2825, 0, 0.6645], ["Cs", "4i", 0.4198, 0, 0.2649], ["Y", "2a", 0, 0, 0], ["F", "2b", 0, 0.5, 0], ["F", "4i", 0.0242, 0, 0.208], ["F", "4i", 0.1747, 0, 0.1088], ["F", "4i", 0.3645, 0, 0.4764]], "relaxed_in": "r²SCAN", "starting_structure": "a calculated one from the Alexandria database"}, "ground_state": {"method": "r²SCAN", "program": "our DFT code", "energy_above_hull_meV_per_atom": 60, "magnetic_order": "none"}, "notes_on_the_results": {"notes": ["The basins leave out 7% of the cell, where the density is under 0.001 electrons per bohr³."]}, "run_times": {"this_property": ["Our DFT code, r²SCAN single point with Bader charges (12 atoms, 120 k-points): 30 s on 4 vCPUs (Intel Xeon)."]}}